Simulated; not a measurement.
{"formula": "TlHoS2", "space_group": "R-3m", "property": "large polarons", "method": {"name": "r²SCAN+rVV10, by Fröhlich's model and Feynman's solution of it, from the band masses, the Born charges and the vibrations at Γ, with the response to a field in r²SCAN", "program": "our DFT code", "known_error": "In our tests on six simple semiconductors and halides, the electrons' coupling lay within 20% of the value that follows from measurements in five (listed by Devreese, arXiv:cond-mat/0004497) and was half of it in CuCl (whose measured phonon we took from memory), and holes, edges of d or f bands and compounds of Pb, Bi or Po weren't tested; none of those tests used our PAW files with 4f in the core."}, "notes": ["Spin–orbit coupling is left out. Where an edge is made of the levels of Tl, other than s levels, it can change that carrier's mass severalfold, and the other values change with the mass.", "With 4f held in the core, the band edges are those of the other electrons, and the real crystal may have a 4f level between them.", "Masses are in electron masses, at the polar phonons' energy from each band edge, and α is the Fröhlich coupling. The model leaves out short-range forces, which can trap a carrier whatever its α.", "Here k is in the reciprocal vectors of the cell that is given.", "The remaining notes are on the crystal's structure and ground state.", "Ho is calculated as trivalent, with its 4f electrons held in the core, so their moment and levels are left out. Its PAW file is pslibrary's, regenerated with an added f projector that was set by agreement with VASP.", "The gap in r²SCAN+rVV10 is typically 20 to 30% too narrow, by our tests.", "With spin–orbit coupling a gap in r²SCAN+rVV10 is usually too narrow, so it needn't be nearer the real one than the gap without.", "The ground state's values with spin–orbit coupling are our DFT code's without it, plus the changes that VASP finds in r²SCAN, since our DFT code can't add it with our PAW files that hold 4f electrons in the core."], "caution": "The crystal's structure or ground state is in some doubt; see the notes after the results.", "values": {"electron_frohlich_coupling": 2.45, "electron_polaron_binding_meV": 72, "electron_polaron_mass_m_e": 1.8, "hole_frohlich_coupling": 1.42, "hole_polaron_binding_meV": 41, "hole_polaron_mass_m_e": 0.46, "mean_longitudinal_polar_phonon_meV": 28}, "structure": {"cell": {"a": 3.963, "c": 22.383}, "sites": [["Tl", "3a", 0, 0, 0], ["Ho", "3b", 0, 0, 0.5], ["S", "6c", 0, 0, 0.233]], "relaxed_in": "r²SCAN+rVV10", "starting_structure": "a calculated one from the Materials Project"}, "ground_state": {"method": "r²SCAN+rVV10", "program": "our DFT code", "energy_above_hull_meV_per_atom": 0, "magnetic_order_without_4f_moments": "none"}, "notes_on_the_results": {"notes": ["ε∞ is 6.69 and ε₀ is 21.9, and 1/ε∞ − 1/ε₀, as a mean over directions, is 0.103. The longitudinal polar modes that screen most lie between 12 and 36 meV. One mean stands for them only roughly.", "Electrons, at the zone-boundary point k = (0, 0.5, 1): the conductivity mass is 1.1, and α uses ⟨√m⟩² = 1.1. Summed over the polar modes, α is 2.45, and with a mean phonon of 28 meV the length √(ħ/2mω) is 11.0 Å. The polaron is bound by 72.2 meV, and its mass is 1.8.", "Holes, at the zone-boundary point k = (0, 0, 1.5): the conductivity mass is 0.34, and α uses ⟨√m⟩² = 0.37. Summed over the polar modes, α is 1.42, and with a mean phonon of 29 meV the length √(ħ/2mω) is 18.9 Å. The polaron is bound by 41.3 meV, and its mass is 0.46. With the band's anisotropy, the coupling is taken to add to the polaron's mass as α = 1.64 would in a round band. By direction and band, the masses run from about 0.18 to 0.60 or more, so one mass stands for them only roughly.", "The remaining notes are on the crystal's structure and ground state.", "The ground state's band edges weren't searched for again with spin–orbit coupling, so its gap with that may be too wide."]}, "run_times": {"this_property": ["Our DFT code, r²SCAN+rVV10 finite-difference Γ-point phonons with their ground state (4 atoms, 196 k-points): 44 s on 16 vCPUs (AMD EPYC).", "Our DFT code, r²SCAN DFPT permittivity and Born charges with their ground state (4 atoms, 196 k-points, 256-point k-mesh for the field's response in a reduced basis, 2,160-point k-mesh for the sum of the electric susceptibility): 2.9 min on 4 vCPUs (AMD EPYC).", "Our DFT code, r²SCAN+rVV10 single point with band energies, 2 runs (4 atoms, 100 k-points): 6 s (bands at 98 k-points) and 9 s (bands at 56 k-points) on 4 vCPUs (AMD EPYC).", "Together these used 24 vCPU-minutes."]}}